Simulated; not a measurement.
{"formula": "C8H8K2O8Zn", "space_group": "C2/c", "property": "lattice thermal conductivity", "of": {"temperature_K": 600}, "method": {"name": "the phonons' Boltzmann equation with three-phonon, four-phonon and isotope scattering, and wave-like tunnelling between branches, on forces from r²SCAN+rVV10", "program": "The DFT code, phono3py 4.13 and FourPhonon 1.3, with our own scripts for the force constants", "known_error": "In our tests near 300 K, some in PBEsol, crystals that were too anharmonic for this method or had imaginary modes came out at 0.3 to 4 times the measured value."}, "notes": ["An element's sites are numbered in the order in which the structure lists them.", "Wavevectors q are in the reciprocal axes of the conventional cell. After ≡ comes the shortest equivalent one.", "The remaining notes are on the crystal's structure and ground state.", "The gap in r²SCAN+rVV10 is typically 20 to 30% too narrow, by our tests."], "caution": "Some of these results are doubtful; see the notes after them.", "structure": {"cell": {"a": 9.197, "b": 21.076, "c": 7.4, "beta": 124.32}, "sites": [["K", "4e", 0, 0.0338, 0.25], ["K", "4e", 0, 0.4511, 0.25], ["Zn", "4e", 0, 0.8621, 0.25], ["H", "8f", 0.1108, 0.3574, 1.0013], ["H", "8f", 0.121, 0.3018, 0.4721], ["H", "8f", 0.1588, 0.3119, 0.8434], ["H", "8f", 0.1659, 0.2075, 0.2969], ["C", "8f", 0.0963, 0.356, 0.8443], ["C", "8f", 0.1773, 0.1728, 0.5729], ["C", "8f", 0.199, 0.4116, 0.8396], ["C", "8f", 0.2482, 0.2151, 0.4745], ["O", "8f", 0.09, 0.1997, 0.6379], ["O", "8f", 0.1344, 0.446, 0.6754], ["O", "8f", 0.1451, 0.0783, 0.9888], ["O", "8f", 0.2048, 0.1145, 0.5849]], "relaxed_in": "r²SCAN+rVV10", "starting_structure": "a measured one from the Crystallography Open Database"}, "values": {"conductivity_W_per_m_K": null}, "ground_state": {"method": "r²SCAN+rVV10", "program": "dft", "energy_above_hull_meV_per_atom": 89, "magnetic_order": "none"}, "notes_on_the_results": {"notes": ["The conductivity isn't settled, since the calculation gives its phonons a mean width of 49.3% of their frequencies, counting none as over 100%, which is too wide for the method, whose limit is 8%. That width may be the method's error, since the crystal has stiff bonds, with phonons up to 3088 cm⁻¹, and where such bonds swing, as in a molecular ion, this method can overstate four-phonon scattering. Without four-phonon scattering, whose calculated rates are unsure once they are so high, the mean width would be 7.1%. The fitted force constants give no imaginary phonon.", "The mesh of phonons is too coarse for it. The solution itself came to 2.21 W/(m K), as a mean over directions. That and the figures below may be far off, and count as no values. In our tests, crystals that were too anharmonic mostly came out at 0.4 to 0.9 times their measured conductivities, but CuI at 4 times. The force constants were fitted to the forces in 70 randomly displaced supercells, with Born charges found by perturbation theory with r²SCAN.", "By direction, the solution came to 1.99 W/(m K) along a, 1.92 along b and 2.37 along c, and its principal values are 1.92, 1.97 and 2.75. The lowest lies along b.", "The heat capacity is 2.60 MJ/(m³ K). In displacements as large as classical thermal motion's, the cubic forces are 18% of the harmonic ones. The strongest bonds set that figure, which says little of a loosely held atom. Over all the modes, most of which carry little heat, the phonons' widths are on average 49.3% of their frequencies, and would be 7.1% without four-phonon scattering. Four-phonon collisions make 70% of the scattering of those that carry the heat.", "Half of the heat is carried by phonons below 36 cm⁻¹, and nine tenths below 152, in a spectrum that reaches 3088 and whose widest gap runs from 1657 to 3003. Half is carried by free paths of over 0.95 nm, in modes that hold 0.40% of the heat capacity. Half is carried by phonons that are faster than 2.0 km/s, and half by those that live longer than 0.49 ps. These medians follow whichever modes still carry the heat, so more scattering can raise them.", "By frequency, in steps of 50 cm⁻¹ from zero, the shares of the heat are 62, 24, 3, 2, 1, 0 and 2%, with 5% above 350. By branch, counted from the lowest at each wavevector, the first 6 carry 16, 34, 10, 3, 12 and 3%, and the other 156 together 21%.", "These are the 8 modes with the largest shares of the heat on this mesh of 90 wavevectors, each with its number of equivalent wavevectors, its frequency, speed and lifetime, and their joint share: branch 3 at q = (0, 1/3, 0), ×2, 20 cm⁻¹, 3.6 km/s, 2.4 ps, 8.3%; branch 2 at q = (0, 0, 1/5), ×2, 27 cm⁻¹, 3.0 km/s, 1.2 ps, 7.7%; branch 5 at q = (0, 1/3, 1/5), ×4, 53 cm⁻¹, 3.1 km/s, 0.49 ps, 5.9%; branch 2 at q = (0, 1/3, 1/5), ×4, 31 cm⁻¹, 2.7 km/s, 0.65 ps, 5.7%; branch 2 at q = (1/3, 0, −1/5), ×2, 24 cm⁻¹, 2.3 km/s, 0.92 ps, 3.9%; branch 2 at q = (1/3, 1/3, −1/5), ×4, 28 cm⁻¹, 2.1 km/s, 0.65 ps, 3.8%; branch 1 at q = (0, 1/3, 1/5), ×4, 15 cm⁻¹, 1.7 km/s, 0.82 ps, 2.9%; branch 1 at q = (0, 0, 1/5), ×2, 15 cm⁻¹, 2.2 km/s, 0.81 ps, 2.8%. The modes nearest Γ also stand for the longer waves that the mesh misses, so their shares, and those of the lowest frequencies, depend on the mesh. The four-phonon rates are sampled at random, so the lifetime and share of a mode that is scattered mostly that way can be far off.", "It would be 8% higher without four-phonon scattering, the same with one isotope of each element, and the same by relaxation times. Tunnelling between modes gives 98% of it, or 2.2 W/(m K), which is left out of the shares of the heat above. In grains of 100 nm, whose walls scatter every phonon, it is 2.21 W/(m K), or 100% as much. That includes 2.2 W/(m K) of tunnelling, which was calculated again with the walls' scattering added to the modes' widths. Of the heat in those grains, tunnelling aside, half is carried below 38 cm⁻¹ and nine tenths below 156, and the lowest three branches carry 61%. With tunnelling, the conductivity within such a grain is 1.99 W/(m K) along a, 1.92 along b and 2.37 along c. Tunnelling isn't calculated again for the mean values without four-phonon scattering and with one isotope of each element, but is held at 2.2 W/(m K).", "By the fitted force constants, the lowest optical mode at Γ is 33 cm⁻¹, with 35% of its kinetic energy on O (13% on O4), 27% on K (14% on K2 and 13% on K1), 20% on Zn and 16% on C; and the lowest mode of the waves that double the cell, at the zone-boundary point q = (1, 0, 0) ≡ (0, 1, 0), is 11 cm⁻¹, with 36% of its kinetic energy on O (11% on O4), 24% on K (12% on K1 and 12% on K2), 20% on Zn and 19% on C. Under 40 cm⁻¹ the fit can be off by tens of cm⁻¹, and can hide a weak instability. A mode can be low because its atoms are heavy, so these shares needn't show which atom is held most loosely.", "At 600 K its phonons are strongly damped. Heat then also shifts their frequencies, which is left out, and can change the value by a third or more. The widths and the four-phonon share may be too high, and the conductivity too low, since the crystal has stiff bonds, with phonons up to 3088 cm⁻¹, and where such bonds swing, as in a molecular ion, this method can overstate four-phonon scattering. Hydrogen's zero-point motion is large, and its effect on the force constants is left out. In our test, r²SCAN gave LiH 1.5 times its measured conductivity, and NaH 3 times a pressed pellet's.", "In its harmonic spectrum, by frozen waves, a mode at Γ or on the zone's boundary is too soft, beside the calculation's noise, to be sure of its frequency or that it's real."]}, "run_times": {"this_property": ["Drawing of randomly displaced supercells: 8 s on 4 vCPUs (Intel Xeon).", "r²SCAN+rVV10 single point, 74 runs: from 6 s (162 atoms, 2 k-points) to 68 s (270 atoms, 4 k-points) on 16 vCPUs, summing to 26 min.", "r²SCAN DFPT permittivity and Born charges with their ground state (54 atoms, 20 k-points, further k-points of its own for the field's response): 65 s on 16 vCPUs (Intel Xeon).", "phono3py and FourPhonon, phonon Boltzmann transport with three-phonon scattering and randomly sampled four-phonon processes, after a fit of force constants to given forces (54 atoms, 90 three-phonon q-points): 34 min on 16 vCPUs (Intel Xeon).", "Together these used 16 vCPU-hours."]}}